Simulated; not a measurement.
{"formula": "MoTe2", "space_group": "P6_3/mmc", "property": "a dopant's or impurity's charge states, levels and formation energy", "of": {"defect": "Sn on Mo's site"}, "series": ["Guests on Mo's site in MoTe2 (P6_3/mmc)", "Sn on Mo's site in different crystals"], "results": {"r²SCAN+rVV10": {"method": {"name": "r²SCAN+rVV10 supercell at one k-point, searched from several starting structures in PBEsol, corrected for its size, and set against HSE06's band edges, with the energies of the states that are stable or nearly so from a larger supercell of 114 atoms at four k-points", "program": "VASP 6.6.1 for the supercells and the alignment of the band edges, and our DFT code for the host's permittivities, gap in HSE06 and competing phases, with our own scripts for the search, the relaxations and the size correction", "known_error": "As it's run here, against 16 measured levels of s and p elements on a site (12 in Si or Ge), this method was 0.09 eV off on average, or 7% of the gap (34% at worst), where guessing mid-gap is 31% off. That passed our mark. It gave no value for 2 more. The tests of the method as it's run here weren't blind: the calculation, and our rules for which values count, were refined after results on those cases had been seen, though nothing was fitted to them. Formation energies were checked only for 8 interstitial 3d metals in Si, and were 0.43 eV (16%) from measured ones on average, and mostly too low.", "formation_energies": "They are VASP's, all lowered by 0.03 eV, which is our DFT code's difference from it on single points at a charge of −1, each with its own elements. That is because VASP's PAW files here are lighter."}, "values": {"host_band_gap_in_HSE06_eV": 1.19, "stable_charges": [1, 0, -1, -2], "transition_levels": [{"charges": "+1/0", "above_valence_band_eV": 0.34, "below_conduction_band_eV": 0.84}, {"charges": "0/-1", "above_valence_band_eV": 0.56, "below_conduction_band_eV": 0.63}, {"charges": "-1/-2", "above_valence_band_eV": 0.89, "below_conduction_band_eV": 0.3}], "formation_energy_with_fermi_level_at_valence_band_top_eV": {"+2": 2.54, "+1": 2.33, "0": 2.67, "-1": 3.23, "-2": 4.13}, "formation_energy_with_fermi_level_in_mid_gap_eV": 2.64, "growth_for_these_energies": {"favours_the_defect": "most", "chemical_potentials_from_elements_at_0_K_eV": {"Sn": -0.58, "Mo": -0.92}, "in_equilibrium_with": ["elemental Te", "solid Sn₃Te₄ from Alexandria"]}, "unpaired_electrons": {"+1": null, "0": null, "-1": 1, "-2": 0}, "capture_of_a_carrier": {"charge_before": 0, "captures": "electron", "zero_phonon_line_eV": 0.63, "relaxation_energy_eV": 0.01, "mean_phonon_energy_meV": null, "huang_rhys_factor": null, "classical_barrier_to_nonradiative_capture_eV": null, "emission_peak_if_radiative_eV": 0.61, "emission_width_at_300_K_eV": 0.07}}, "bader_charges": {"method": "Bader's partition of r²SCAN+rVV10's density in our DFT code, on VASP's structures and spins, in units of e. They are usually much smaller than formal charges.", "by_the_cell's_charge": {"+1": {"guest": 0.85, "atom_that_it_replaces": 0.68, "nearest_neighbours": [{"element": "Te", "count": 6, "mean_charge": -0.35, "in_the_perfect_crystal": -0.34}]}, "0": {"guest": 0.85, "atom_that_it_replaces": 0.68, "nearest_neighbours": [{"element": "Te", "count": 6, "mean_charge": -0.38, "in_the_perfect_crystal": -0.34}]}, "−1": {"guest": 0.85, "atom_that_it_replaces": 0.68, "nearest_neighbours": [{"element": "Te", "count": 6, "mean_charge": -0.41, "in_the_perfect_crystal": -0.34}]}, "−2": {"guest": 0.83, "atom_that_it_replaces": 0.68, "nearest_neighbours": [{"element": "Te", "count": 6, "mean_charge": -0.44, "in_the_perfect_crystal": -0.34}]}}}, "second_code": {"method": "Our DFT code repeated the stable states in r²SCAN+rVV10 as single points on VASP's structures and spins, with its own PAW files and its own energies of the elements. It then searched each for a lower electronic state, with the spin free and the atoms held. The structures, the band edges, any change in a larger supercell and any hydrogen-like estimate are taken from the first calculation, so those aren't checked.", "levels_above_valence_band": {"(+1/0)": {"VASP_eV": 0.34, "dft_eV": 0.35, "difference_as_percent_of_the_gap": 0.3}, "(0/−1)": {"VASP_eV": 0.56, "dft_eV": 0.56, "difference_as_percent_of_the_gap": 0.3}, "(−1/−2)": {"VASP_eV": 0.89, "dft_eV": 0.91, "difference_as_percent_of_the_gap": 1.4}}, "formation_energy_from_the_elements_in_mid_gap": {"VASP_eV": 3.0, "dft_eV": 2.97, "difference_as_percent": -1.0}, "search_by_charge": {"+1": "It found no state more than 0.05 eV lower.", "0": "It found no state more than 0.05 eV lower.", "−1": "It found no state more than 0.05 eV lower.", "−2": "It found no state more than 0.05 eV lower."}}, "g0w0": {"method": "Our DFT code ran G₀W₀ from r²SCAN, without spin–orbit coupling, on the host's own cell, with a k-mesh of 5×5×2, and on the defect's closed shells, with the supercell's 54 sites and one k-point. A closed shell's quasiparticle gives the level with the atoms held, and our own code corrects that for the cell's size, taking its charge as a point. It also adds the change that treating the layers as dielectric slabs makes to r²SCAN+rVV10's level in that cell. VASP's energy of the relaxation that follows is added where an electron leaves, and subtracted where one arrives. A level that takes several electrons at once is the mean of its steps. These levels weren't converged in the cell's size or checked against measurements, and a d or f level can depend strongly on the functional from which G₀W₀ starts.", "host's_gap_eV": 1.09, "levels": {"(−1/−2)": {"r²SCAN+rVV10's_level_as_percent_of_HSE06's_gap": 75, "G₀W₀'s_level_above_its_valence_band_eV": 0.75, "as_percent_of_its_gap": 69, "steps": [{"from_charge": -2, "to_charge": -1, "G₀W₀'s_level_with_the_atoms_held_eV": 0.86, "r²SCAN+rVV10's_relaxation_energy_eV": 0.07, "change_in_a_larger_supercell_eV": -0.18}]}}}}, "HSE06": {"method": {"name": "HSE06 supercell at one k-point, with the atoms relaxed from where r²SCAN+rVV10 left them after a search in PBEsol, and corrected for its size, with r²SCAN+rVV10's changes of energy in a larger supercell of 114 atoms at four k-points", "program": "Our DFT code, after the semilocal runs in VASP 6.6.1, with our own scripts for the search, the relaxations and the size correction", "known_error": "As it's run here, against 18 measured levels of s and p elements on a site (13 in Si or Ge), this method was 0.08 eV off on average, or 9% of the gap (36% at worst), and mostly too high, where guessing mid-gap is 32% off. That passed our mark. The tests of the method as it's run here weren't blind: the calculation, and our rules for which values count, were refined after results on those cases had been seen, though nothing was fitted to them."}, "values": {"host_band_gap_eV": 1.21, "stable_charges": [1, 0, -1, -2], "transition_levels": [{"charges": "+1/0", "above_valence_band_eV": 0.22, "below_conduction_band_eV": 0.98}, {"charges": "0/-1", "above_valence_band_eV": 0.4, "below_conduction_band_eV": 0.81}, {"charges": "-1/-2", "above_valence_band_eV": 0.93, "below_conduction_band_eV": 0.27}], "capture_of_a_carrier": {"charge_before": 0, "captures": "electron", "zero_phonon_line_eV": 0.81, "relaxation_energy_eV": 0.02, "mean_phonon_energy_meV": null, "huang_rhys_factor": null, "classical_barrier_to_nonradiative_capture_eV": null, "emission_peak_if_radiative_eV": 0.8, "emission_width_at_300_K_eV": 0.07}}}, "DD-RSH-CAM": {"method": {"name": "DD-RSH-CAM supercell at one k-point, with the atoms relaxed from where r²SCAN+rVV10 left them after a search in PBEsol, and corrected for its size, with r²SCAN+rVV10's changes of energy in a larger supercell of 114 atoms at four k-points", "program": "Our DFT code, after the semilocal runs in VASP 6.6.1, with our own scripts for the search, the relaxations and the size correction", "known_error": "As it's run here, against 16 measured levels of s and p elements on a site (13 in Si or Ge), this method was 0.10 eV off on average, or 10% of the gap (42% at worst), and mostly too high, where guessing mid-gap is 31% off. That passed our mark. It gave no value for 2 more. The tests of the method as it's run here weren't blind: the calculation, and our rules for which values count, were refined after results on those cases had been seen, though nothing was fitted to them."}, "values": {"host_band_gap_eV": 1.14, "stable_charges": null, "transition_levels": [{"charges": "+1/0", "above_valence_band_eV": null, "below_conduction_band_eV": null}, {"charges": "0/-1", "above_valence_band_eV": null, "below_conduction_band_eV": null}, {"charges": "-1/-2", "above_valence_band_eV": null, "below_conduction_band_eV": null}]}}}, "agreement": "The functionals r²SCAN+rVV10 and HSE06 agree that this defect can turn positive (a donor level) or negative (an acceptor level), and that it is stable at a charge of +1, 0, −1 and −2. A level counts here however deep it is, and needn't dope the crystal. The defect has no settled list of charges in DD-RSH-CAM. Of the levels that can be compared, (0/−1) differs most: r²SCAN+rVV10 and HSE06 put it 47% and 33% of the way up their gaps, and differ by 14% of the gap. Levels that aren't settled in DD-RSH-CAM are left out of this comparison, and may differ more. These results aren't independent: the hybrids start from r²SCAN+rVV10's structures and spins, or from each other's, and try no other charge, and r²SCAN+rVV10 takes HSE06's band edges.", "formation_energy_from_the_elements_in_mid_gap": {"about": "The guest comes from its element at 0 K, and any atom that it replaces returns to its own, so no compound limits their chemical potentials. The Fermi level is in the middle of HSE06's gap, and each method has its own lowest charge there. The elements have r²SCAN's structures and magnetic orders in each method, but for weak moments and moves worth under 0.05 eV, and any change that r²SCAN found in a larger supercell is added in each. Unless it's noted otherwise, the r²SCAN and rev-vdW-DF2 values are VASP's, shifted by our DFT code's difference from it on single points in r²SCAN. The HSE06 value comes from the same code and supercells as its levels, with no dispersion forces. The rev-vdW-DF2 value comes from single points in VASP on r²SCAN's structures and spins, at each charge within 0.5 eV of the lowest in r²SCAN. HSE06's and rev-vdW-DF2's formation energies haven't been checked against measurements. HSE06's value rests on elemental Mo, and a hybrid is poorly suited to a metal with partly filled d bands.", "r²SCAN+rVV10": {"program": "VASP, shifted towards our DFT code", "charge": -1, "energy_eV": 2.97}, "HSE06": {"program": "our DFT code", "charge": -1, "energy_eV": 2.87, "by_charge_with_fermi_level_at_valence_band_top_eV": {"+1": 2.85, "0": 3.08, "−1": 3.48, "−2": 4.41}}, "rev-vdW-DF2": {"program": "VASP, shifted towards our DFT code", "charge": -1, "energy_eV": 2.77}, "agreement": {"on_the_sign": "they agree", "spread_eV": 0.2, "spread_as_percent_of_the_mean_size": 7}}, "explaining_quantities": {"about": "These are for the first supercell, and the charges that came out stable, except those whose energy is only an estimate. Each functional relaxes from the last one's structure, and stops once it's predicted to gain under 8 meV more (16 in r²SCAN, after its first step), so distances may be a few hundredths of an Å off its own minimum, or still the last one's. One k-point can split bonds that should be equal, by as much as 6% for a soft centre in a narrow gap, and so a splitting of that size doesn't show a real distortion. A guest's move off its site may be false too. Orbitals are Kohn–Sham ones at the supercell's one k-point, which misses the band edges, and count from that functional's own valence-band top with no correction for the cell's charge, so they aren't transition levels. The nearest atoms needn't all be bonded.", "host_band_edges_on_r²SCAN+rVV10's_structure_with_the_mean_potentials_aligned": {"r²SCAN+rVV10": {"valence_band_top_eV": 0.0, "conduction_band_bottom_eV": 0.86}, "HSE06": {"valence_band_top_eV": -0.25, "conduction_band_bottom_eV": 0.94}}, "host_static_permittivity_in_r²SCAN_principal_values": [8.9, 20.4, 20.4], "r²SCAN+rVV10": {"moments_and_shares": "within VASP's atomic spheres", "nearest_atoms_of_the_replaced_atom_Å": {"Te": [2.71, 2.71, 2.72, 2.72, 2.72, 2.72]}, "by_charge": {"+1": {"is_settled": false, "nearest_atoms_Å": {"Te": [2.86, 2.87, 2.87, 2.88, 2.89, 2.89]}, "guest_off_its_site_Å": 0.08, "largest_move_of_a_host_atom_Å": 0.23, "the_cell's_moment_μB": 1, "moment_on_the_guest_μB": 0.0, "highest_filled_orbital": {"eV": -0.15, "percent_on_the_guest": 2}, "lowest_empty_orbital": {"eV": 0.13, "percent_on_the_guest": 1}}, "0": {"is_settled": false, "nearest_atoms_Å": {"Te": [2.85, 2.85, 2.86, 2.86, 2.9, 2.9]}, "guest_off_its_site_Å": 0.1, "largest_move_of_a_host_atom_Å": 0.2, "the_cell's_moment_μB": 2, "moment_on_the_guest_μB": -0.01, "highest_filled_orbital": {"eV": 0.1, "percent_on_the_guest": 1}, "lowest_empty_orbital": {"eV": 0.44, "percent_on_the_guest": 1}}, "-1": {"nearest_atoms_Å": {"Te": [2.85, 2.85, 2.86, 2.86, 2.88, 2.88]}, "guest_off_its_site_Å": 0.1, "largest_move_of_a_host_atom_Å": 0.23, "the_cell's_moment_μB": 1, "moment_on_the_guest_μB": 0.0, "highest_filled_orbital": {"eV": 0.43, "percent_on_the_guest": 1}, "lowest_empty_orbital": {"eV": 0.8, "percent_on_the_guest": 1}}, "-2": {"nearest_atoms_Å": {"Te": [2.83, 2.83, 2.84, 2.84, 2.93, 2.93], "Mo": [3.48, 3.5]}, "guest_off_its_site_Å": 0.22, "largest_move_of_a_host_atom_Å": 0.21, "the_cell's_moment_μB": 0, "highest_filled_orbital": {"eV": 0.63, "percent_on_the_guest": 2}, "lowest_empty_orbital": {"eV": 1.11, "percent_on_the_guest": 0}}}}, "HSE06": {"moments_and_shares": "Hirshfeld's and Voronoi's, in our DFT code", "nearest_atoms_of_the_replaced_atom_Å": {"Te": [2.7, 2.7, 2.71, 2.71, 2.71, 2.71]}, "by_charge": {"+1": {"nearest_atoms_Å": {"Te": [2.86, 2.86, 2.87, 2.87, 2.89, 2.89]}, "guest_off_its_site_Å": 0.07, "largest_move_of_a_host_atom_Å": 0.24, "the_cell's_moment_μB": 1, "moment_on_the_guest_μB": 0.01, "highest_filled_orbital": {"eV": -0.18, "percent_on_the_guest": 1}, "lowest_empty_orbital": {"eV": 0.44, "percent_on_the_guest": 2}}, "0": {"nearest_atoms_Å": {"Te": [2.85, 2.85, 2.86, 2.86, 2.9, 2.9]}, "guest_off_its_site_Å": 0.1, "largest_move_of_a_host_atom_Å": 0.22, "the_cell's_moment_μB": 2, "moment_on_the_guest_μB": 0.02, "highest_filled_orbital": {"eV": 0.01, "percent_on_the_guest": 2}, "lowest_empty_orbital": {"eV": 0.76, "percent_on_the_guest": 2}}, "-1": {"nearest_atoms_Å": {"Te": [2.84, 2.85, 2.86, 2.86, 2.88, 2.88]}, "guest_off_its_site_Å": 0.1, "largest_move_of_a_host_atom_Å": 0.23, "the_cell's_moment_μB": 1, "moment_on_the_guest_μB": 0.01, "highest_filled_orbital": {"eV": 0.36, "percent_on_the_guest": 2}, "lowest_empty_orbital": {"eV": 1.26, "percent_on_the_guest": 2}}, "-2": {"nearest_atoms_Å": {"Te": [2.82, 2.83, 2.83, 2.83, 2.93, 2.93], "Mo": [3.49, 3.51]}, "guest_off_its_site_Å": 0.2, "largest_move_of_a_host_atom_Å": 0.22, "the_cell's_moment_μB": 0, "highest_filled_orbital": {"eV": 0.68, "percent_on_the_guest": 2}, "lowest_empty_orbital": {"eV": 1.45, "percent_on_the_guest": 0}}}}, "DD-RSH-CAM": {"moments_and_shares": "Hirshfeld's and Voronoi's, in our DFT code", "nearest_atoms_of_the_replaced_atom_Å": {"Te": [2.7, 2.7, 2.71, 2.71, 2.71, 2.71]}, "by_charge": {"+1": {"is_settled": false, "nearest_atoms_Å": {"Te": [2.87, 2.87, 2.88, 2.89, 2.9, 2.91]}, "guest_off_its_site_Å": 0.07, "largest_move_of_a_host_atom_Å": 0.24, "the_cell's_moment_μB": 1, "moment_on_the_guest_μB": 0.01, "highest_filled_orbital": {"eV": -0.14, "percent_on_the_guest": 2}, "lowest_empty_orbital": {"eV": 0.44, "percent_on_the_guest": 2}}, "0": {"is_settled": false, "nearest_atoms_Å": {"Te": [2.86, 2.86, 2.87, 2.87, 2.91, 2.91]}, "guest_off_its_site_Å": 0.1, "largest_move_of_a_host_atom_Å": 0.23, "the_cell's_moment_μB": 2, "moment_on_the_guest_μB": 0.02, "highest_filled_orbital": {"eV": 0.01, "percent_on_the_guest": 4}, "lowest_empty_orbital": {"eV": 0.71, "percent_on_the_guest": 2}}, "-1": {"is_settled": false, "nearest_atoms_Å": {"Te": [2.86, 2.86, 2.87, 2.87, 2.89, 2.89]}, "guest_off_its_site_Å": 0.11, "largest_move_of_a_host_atom_Å": 0.23, "the_cell's_moment_μB": 1, "moment_on_the_guest_μB": 0.01, "highest_filled_orbital": {"eV": 0.33, "percent_on_the_guest": 2}, "lowest_empty_orbital": {"eV": 1.22, "percent_on_the_guest": 2}}, "-2": {"is_settled": false, "nearest_atoms_Å": {"Te": [2.84, 2.84, 2.85, 2.84, 2.94, 2.94], "Mo": [3.49, 3.51]}, "guest_off_its_site_Å": 0.2, "largest_move_of_a_host_atom_Å": 0.23, "the_cell's_moment_μB": 0, "highest_filled_orbital": {"eV": 0.65, "percent_on_the_guest": 3}, "lowest_empty_orbital": {"eV": 1.42, "percent_on_the_guest": 0}}}}}, "structure": {"host": {"relaxed_in": "r²SCAN+rVV10", "relaxed_by": "our DFT code", "cell": {"a": 3.542, "c": 14.181}, "sites": [["Mo", "2c", "1/3", "2/3", 0.25], ["Te", "4f", "1/3", "2/3", 0.6235]], "starting_structure": "a measured one from the Crystallography Open Database"}, "defect_in_r²SCAN+rVV10": {"supercell_vectors_Å": [[10.627, 0.0, 0.0], [5.313, 9.203, 0.0], [0.0, 0.0, 14.181]], "the_16_nearest_atoms_from_the_guest_by_charge_Å": {"+1, not settled": [["Te", -0.08, 2.2, 1.82], ["Te", -0.08, 2.2, -1.84], ["Te", 1.87, -1.2, 1.82], ["Te", 1.87, -1.2, -1.83], ["Te", -1.95, -1.15, 1.8], ["Te", -1.94, -1.15, -1.81], ["Mo", 1.74, 3.24, -0.01], ["Mo", 3.68, -0.15, -0.01], ["Mo", -1.88, 3.18, -0.01], ["Mo", 1.81, -3.25, -0.01], ["Mo", -3.76, -0.09, -0.01], ["Mo", -1.94, -3.26, -0.01], ["Te", 3.42, 1.96, 1.74], ["Te", 3.42, 1.95, -1.77], ["Te", -3.6, 2.0, 1.76], ["Te", -3.6, 1.99, -1.78]], "0, not settled": [["Te", -0.1, 2.18, 1.83], ["Te", -0.1, 2.18, -1.83], ["Te", 1.84, -1.2, -1.83], ["Te", 1.84, -1.21, 1.82], ["Te", -1.96, -1.16, 1.8], ["Te", -1.96, -1.16, -1.8], ["Mo", 1.7, 3.2, 0.0], ["Mo", 3.64, -0.16, 0.0], ["Mo", -1.89, 3.17, 0.0], ["Mo", 1.8, -3.26, 0.0], ["Mo", -3.76, -0.1, 0.0], ["Mo", -1.93, -3.25, 0.0], ["Te", 3.43, 1.96, 1.74], ["Te", 3.43, 1.96, -1.74], ["Te", -3.6, 1.98, 1.78], ["Te", -3.6, 1.98, -1.78]], "-1": [["Te", -0.09, 2.18, 1.83], ["Te", -0.1, 2.18, -1.84], ["Te", 1.84, -1.2, 1.82], ["Te", 1.84, -1.2, -1.83], ["Te", -1.94, -1.15, 1.78], ["Te", -1.94, -1.15, -1.79], ["Mo", 1.67, 3.22, 0.0], ["Mo", 3.65, -0.21, 0.0], ["Mo", -1.88, 3.16, 0.0], ["Mo", 1.79, -3.25, 0.0], ["Mo", -3.78, -0.11, 0.0], ["Mo", -1.94, -3.25, 0.0], ["Te", 3.4, 1.94, 1.72], ["Te", 3.4, 1.94, -1.72], ["Te", -3.61, 1.98, 1.77], ["Te", -3.61, 1.98, -1.77]], "-2": [["Te", -0.22, 2.13, 1.85], ["Te", -0.22, 2.13, -1.86], ["Te", 1.74, -1.27, 1.85], ["Te", 1.73, -1.27, -1.86], ["Te", -2.03, -1.19, 1.75], ["Te", -2.03, -1.19, -1.76], ["Mo", 1.57, 3.1, -0.01], ["Mo", 3.49, -0.21, -0.01], ["Mo", -1.97, 3.07, -0.01], ["Mo", 1.67, -3.27, -0.01], ["Mo", -3.87, -0.14, -0.01], ["Mo", -2.03, -3.31, 0.0], ["Te", 3.31, 1.9, 1.74], ["Te", 3.31, 1.9, -1.75], ["Te", -3.72, 1.93, 1.76], ["Te", -3.72, 1.93, -1.78]]}}}, "notes": {"on all the methods": ["Charges from +2 to −2 were calculated, in a supercell of 54 atoms whose images lie 10.6 Å apart. There, at one mean-value k-point, away from Γ, VASP relaxed 74 defect structures with PBEsol, and then, with r²SCAN+rVV10, the best at each charge that the defect held. A relaxation stops, often at its first step in the second functional, once it is predicted to gain under 4 meV more in the first or 8 meV in the second (16 after its first step), and that gain is counted. One that runs out of steps may have up to 50 meV left. The size correction (after Kumagai and Oba) uses a static permittivity of 9 to 20 by axis. That correction takes the crystal as uniform, and served for the search's comparisons of sites, structures and spins in PBEsol and r²SCAN+rVV10, and for relaxation energies. For the formation energies and levels it was then replaced, in each functional and supercell, by a like correction for a Gaussian charge in a stack of dielectric slabs, one for each layer, with 0.5 Å of vacuum between them and the same overall permittivities. That includes a dipole across the nearest gap between layers, whose size was matched to the far atoms' potentials. None of the tests against measurements used the slabs. Of the structures in PBEsol, 52 began from random distortions, at charges of +2, +1, 0, −1 and −2. Where PBEsol left other forms near the best there, the lowest few were relaxed in r²SCAN+rVV10 too. That stage found no clearly lower state that is counted. Since the first supercell's size can decide between close structures, two more of them, at a charge of +1, were relaxed in r²SCAN+rVV10 in a larger one too. No clearly lower state came of that.", "An electron that might trap itself beside it wasn't sought.", "Only the nearest neighbours are listed, so longer bonds may be left out.", "Every value leaves out spin–orbit coupling, which in r²SCAN+rVV10 hardly changes the host's gap.", "The host was relaxed with its symmetry kept. On a coarser k-mesh that both codes took, VASP's gap with the supercell's PAW files differs from our DFT code's in HSE06 by −0.004 eV (−0.3%), and in DD-RSH-CAM by +0.008 eV (+0.7%).", "DD-RSH-CAM's share of exact exchange comes from the electronic permittivity in r²SCAN, and wasn't made self-consistent. Fitted to the screening in the random-phase approximation on r²SCAN's bands, its inverse range is 1.32 Å⁻¹.", "The search can still miss a lower structure. In 91 settled defects of a random sample, twelve further random starting structures at each charge that they held lowered the least energy at some Fermi level by over 0.1 eV in 11, in r²SCAN's first supercell. The median of those falls was 0.4 eV (17% of the gap), and the largest 1.9 eV. Counting unstable charges too, 27 of 424 states fell by over 0.1 eV. This record's values include no such further random structures.", "To scale any error here, 0.1 eV is 8.4% of this crystal's gap in HSE06. The tests and other runs of ours that the methods' notes cite mostly used earlier builds of the programs."], "on r²SCAN+rVV10": ["Aligned by the mean electrostatic potential, HSE06's valence-band top lies 0.25 eV below r²SCAN+rVV10's, and its conduction-band bottom 0.08 eV above r²SCAN+rVV10's, whose gap is 0.86 eV with the supercell's settings. Unless it is said below, a deep level stays put while those edges move, so its depth changes by that edge's shift.", "With r²SCAN+rVV10, VASP also relaxed the states that are stable or nearly so in a larger supercell, of 114 atoms whose images lie 15.4 Å apart, and corrected them likewise. That changed their energies by +0.27 eV at +2, −0.05 eV at +1, −0.10 eV at 0, −0.27 eV at −1 and −0.45 eV at −2. In that cell they and the perfect crystal were last relaxed with four k-points in place of one, which by itself changed their energies by up to 0.18 eV. The results include those changes, while the structures and the relaxation that follows a capture are the first cell's. Any other charge takes the change of the nearest one that was repeated. Counting from the valence-band top, the first cell alone gave (+2/+1) at 0.11 eV; (+1/0) at 0.39 eV; (0/−1) at 0.73 eV; (−1/−2) at 1.07 eV. A still larger cell might move (0/−1), (−1/−2) and the formation energy by up to as much again, either way.", "At a charge of 0, with two unpaired electrons and 79% of the atoms' spin on five Mo, it has 6 Te at 2.85 to 2.90 Å, where Mo had 6 Te at 2.72 Å. At a charge of −1, with one unpaired electron and 78% of the atoms' spin on five Mo, it has 6 Te at 2.85 to 2.88 Å, where Mo had 6 Te at 2.72 Å. At a charge of +1, with one unpaired electron and 52% of the atoms' spin on two Mo, it has 6 Te at 2.86 to 2.89 Å, where Mo had 6 Te at 2.72 Å. At a charge of −2, it has 6 Te at 2.83 to 2.93 Å, where Mo had 6 Te at 2.72 Å.", "At a charge of 0 the defect can capture an electron from the conduction-band bottom, which frees 0.63 eV. The atoms then move, by 1.2 amu^½ Å in mass-weighted distance, and give 0.01 eV to phonons, so the emission peaks at 0.61 eV. They relax too little within the cell for the phonons' energy to be told from noise, but by a classical estimate the band is 0.07 eV wide at half its height at 300 K. The two states' parabolas cross 6.3 eV up, which is the classical barrier to capture without light. Any error in HSE06's gap passes into these energies. With so little relaxation the barrier can't be told from noise either. In our tests of an earlier version of this method in GaN, emission peaks were 0.15 to 0.9 eV too low, or 4 to 26% of its gap. This capture's relaxation rests on one k-point in the first supercell, and has no usable check on more. ", "Each layer's mean position in its plane was held, since in a supercell one defect can make whole layers slide, as it couldn't in a large crystal. The spin isn't settled, since in the first supercell, with three unpaired electrons the charge of +1 lies only about 0.10 eV higher than with one; and with no unpaired electrons the charge of 0 lies only about 0.11 eV higher than with two. That near the conduction-band bottom, and at so high a charge, (−1/−2) may not lie in the gap at all, given the error of the correction for the cell's size.", "The charge 0 is stable by only 0.11 eV, which is within this method's error, so it may not be stable at all.", "The chemical potentials rest on energies at 0 K in r²SCAN+rVV10, by our DFT code, of the elements, the host and any competing phases, each relaxed within its symmetry and searched for lower magnetic states in small cells. Those phases were picked from lists of known and predicted crystals by earlier calculations and learned potentials' estimates, so one may have been missed. Unmeasured cells that seem to be only the host with a little of the guest weren't counted.", "The potentials depend on a compound of which our lists have no measured structure. If it isn't really so stable, the defect would usually cost less."], "on HSE06": ["Our DFT code then relaxed the perfect cell and eight of the defect's structures in HSE06, on the same lattice but without dispersion forces. The perfect cell's atoms moved by up to 0.02 Å, which gained 0.13 eV, and the defect's structures were given the same moves beforehand. The valence-band top and the gap of 1.21 eV are HSE06's by our DFT code for the crystal's own cell, whose atoms were relaxed likewise, but on a k-mesh and with its symmetry kept. That widened the gap by 0.02 eV.", "At each structure's end our DFT code searched for a lower electronic state, with the net spin free. The atoms were held in that search, so it can miss a state that is lower only once they have moved. At a charge of −2 it found a state 0.11 eV lower, with a net moment of 0.0 μB, which isn't counted, since the host's atoms take moments in it.", "With r²SCAN+rVV10, VASP also relaxed the states that are stable or nearly so in a larger supercell, of 114 atoms whose images lie 15.4 Å apart, and corrected them likewise. That changed their energies by +0.27 eV at +2, −0.05 eV at +1, −0.10 eV at 0, −0.27 eV at −1 and −0.45 eV at −2. In that cell they and the perfect crystal were last relaxed with four k-points in place of one, which by itself changed their energies by up to 0.18 eV. HSE06 wasn't run in that cell, and its energies at those charges are given the same changes. A still larger cell might move a level by up to as much again, either way. Any other charge takes the change of the nearest one that was repeated.", "As the Fermi level rises through the gap, the defect's charge goes from +1 to 0, then −1, then −2. (+1/0) lies 0.22 eV above the valence-band top and 0.98 eV below the conduction-band bottom. (0/−1) lies 0.40 eV above the valence-band top and 0.81 eV below the conduction-band bottom. (−1/−2) lies 0.93 eV above the valence-band top and 0.27 eV below the conduction-band bottom.", "Counting from the valence-band top, the study from r²SCAN+rVV10's energies, in HSE06's gap of 1.19 eV on r²SCAN's structure, has (+1/0) at 0.35 eV; (0/−1) at 0.56 eV; (−1/−2) at 0.89 eV.", "At a charge of 0, with two unpaired electrons and 77% of the atoms' spin on five Mo, it has 6 Te at 2.85 to 2.90 Å, where Mo had 6 Te at 2.71 Å. At a charge of +1, with one unpaired electron and 49% of the atoms' spin on two Mo, it has 6 Te at 2.86 to 2.89 Å, where Mo had 6 Te at 2.71 Å. At a charge of −1, with one unpaired electron and 84% of the atoms' spin on six Mo, it has 6 Te at 2.84 to 2.88 Å, where Mo had 6 Te at 2.71 Å. At a charge of −2, it has 6 Te at 2.82 to 2.93 Å, where Mo had 6 Te at 2.71 Å.", "The defect's own relaxation in HSE06 gained 0.04 eV at +2, 0.01 eV at +1, 0.01 eV at 0, 0.03 eV at −1 and 0.01 eV at −2.", "At a charge of 0 the defect can capture an electron from the conduction-band bottom, which frees 0.81 eV. The atoms then move, by 1.3 amu^½ Å in mass-weighted distance, and give 0.02 eV to phonons, so the emission peaks at 0.80 eV. They relax too little within the cell for the phonons' energy to be told from noise, but by a classical estimate the band is 0.07 eV wide at half its height at 300 K. The two states' parabolas cross 9.2 eV up, which is the classical barrier to capture without light. Any error in HSE06's gap passes into these energies. With so little relaxation the barrier can't be told from noise either. This hybrid's light, as it's calculated here, wasn't checked against measurement. This capture's relaxation rests on one k-point in the first supercell, and has no usable check on more. ", "Each layer's mean position in its plane was held, since in a supercell one defect can make whole layers slide, as it couldn't in a large crystal. That near the conduction-band bottom, and at so high a charge, (−1/−2) may not lie in the gap at all, given the error of the correction for the cell's size.", "The charge 0 is stable by only 0.09 eV, which is within this method's error, so it may not be stable at all."], "on DD-RSH-CAM": ["Our DFT code then relaxed the perfect cell and eight of the defect's structures in DD-RSH-CAM, on the same lattice but without dispersion forces. The perfect cell's atoms moved by up to 0.02 Å, which gained 0.09 eV, and the defect's structures were given the same moves beforehand. The valence-band top and the gap of 1.14 eV are DD-RSH-CAM's by our DFT code for the crystal's own cell, whose atoms were relaxed likewise, but on a k-mesh and with its symmetry kept. That widened the gap by 0.01 eV. DD-RSH-CAM's share of exact exchange falls from 100% at short range to 6% at long range, which is the inverse of the crystal's electronic permittivity, and is half way between at 0.4 Å. Where a band edge is made of d levels whose shell isn't full, DD-RSH-CAM's gap can be far too wide: by 1 to 3 eV in the monoxides from MnO to NiO (Liu et al., 2020, J. Phys.: Condens. Matter 32, 015502). In our tests it is 0.7 eV too wide in TiO₂, whose shell is empty, and in LiCoO₂, whose cobalt has no moment, it is 6.5 eV where HSE06 gives 4.2.", "At each structure's end our DFT code searched for a lower electronic state, with the net spin free. The atoms were held in that search, so it can miss a state that is lower only once they have moved. At a charge of −2 it found a state 0.15 eV lower, with a net moment of 0.0 μB, which isn't counted, since the host's atoms take moments in it.", "With r²SCAN+rVV10, VASP also relaxed the states that are stable or nearly so in a larger supercell, of 114 atoms whose images lie 15.4 Å apart, and corrected them likewise. That changed their energies by +0.27 eV at +2, −0.05 eV at +1, −0.10 eV at 0, −0.27 eV at −1 and −0.45 eV at −2. In that cell they and the perfect crystal were last relaxed with four k-points in place of one, which by itself changed their energies by up to 0.18 eV. DD-RSH-CAM wasn't run in that cell, and its energies at those charges are given the same changes. A still larger cell might move a level by up to as much again, either way. Any other charge takes the change of the nearest one that was repeated.", "As the Fermi level rises through the gap, the defect's charge seems to go from +1 to 0, then −1, then −2. (+1/0) isn't settled, and came out 0.21 eV above the valence-band top and 0.93 eV below the conduction-band bottom. (0/−1) isn't settled, and came out 0.37 eV above the valence-band top and 0.77 eV below the conduction-band bottom. (−1/−2) isn't settled, and came out 0.96 eV above the valence-band top and 0.18 eV below the conduction-band bottom.", "Counting from the valence-band top, the study from r²SCAN+rVV10's energies, in HSE06's gap of 1.2 eV, has (+1/0) at 0.35 eV; (0/−1) at 0.56 eV; (−1/−2) at 0.89 eV. That puts (+1/0) 0.84 eV, (0/−1) 0.63 eV and (−1/−2) 0.30 eV below HSE06's conduction-band bottom.", "At a charge of 0, with two unpaired electrons and 80% of the atoms' spin on six Mo, it has 6 Te at 2.86 to 2.91 Å, where Mo had 6 Te at 2.71 Å. At a charge of +1, with one unpaired electron and 49% of the atoms' spin on two Mo, it has 6 Te at 2.87 to 2.91 Å, where Mo had 6 Te at 2.71 Å. At a charge of −1, with one unpaired electron and 82% of the atoms' spin on six Mo, it has 6 Te at 2.86 to 2.89 Å, where Mo had 6 Te at 2.71 Å. At a charge of −2, it has 6 Te at 2.84 to 2.94 Å, where Mo had 6 Te at 2.71 Å.", "The defect's own relaxation in DD-RSH-CAM gained 0.03 eV at +2, 0.01 eV at +1, 0.02 eV at 0, 0.03 eV at −1 and 0.01 eV at −2.", "The following capture's numbers are only for information, and aren't settled, since its level isn't. At a charge of 0 the defect can capture an electron from the conduction-band bottom, which frees 0.77 eV. The atoms then move, by 1.3 amu^½ Å in mass-weighted distance, and give 0.01 eV to phonons, so the emission peaks at 0.76 eV. They relax too little within the cell for the phonons' energy to be told from noise, but by a classical estimate the band is 0.06 eV wide at half its height at 300 K. The two states' parabolas cross 12.1 eV up, which is the classical barrier to capture without light. Any error in DD-RSH-CAM's gap passes into these energies.", "Each layer's mean position in its plane was held, since in a supercell one defect can make whole layers slide, as it couldn't in a large crystal. That near the conduction-band bottom, and at so high a charge, (−1/−2) may not lie in the gap at all, given the error of the correction for the cell's size."]}, "run_times": ["HSE06 single point, with a search for lower states, in our DFT code, 2 runs (54 atoms): 388 to 1,277 s each on 8 vCPUs (AMD EPYC, Intel Xeon).", "HSE06 relaxation, with a search for lower states, in our DFT code, 9 runs (54 atoms): 198 to 5,331 s each on 8 vCPUs (AMD EPYC, Intel Xeon).", "HSE06 band edges of the host in our DFT code (6 atoms): 5 s on 16 vCPUs (AMD EPYC).", "HSE06 relaxation of the host's own cell in our DFT code (6 atoms): 12 s on 8 vCPUs (AMD EPYC).", "HSE06 band edges of the host in our DFT code (6 atoms): 23 s on 8 vCPUs (Intel Xeon).", "DD-RSH-CAM single point, with a search for lower states, in our DFT code, 2 runs (54 atoms): 519 to 2,123 s each on 8 vCPUs (AMD EPYC, Intel Xeon).", "DD-RSH-CAM relaxation, with a search for lower states, in our DFT code, 9 runs (54 atoms): 305 to 7,663 s each on 8 vCPUs (AMD EPYC, Intel Xeon).", "DD-RSH-CAM band edges of the host in our DFT code (6 atoms): 8 s on 16 vCPUs (AMD EPYC).", "DD-RSH-CAM relaxation of the host's own cell in our DFT code (6 atoms): 12 s on 8 vCPUs (AMD EPYC).", "DD-RSH-CAM band edges of the host in our DFT code (6 atoms): 22 s on 8 vCPUs (Intel Xeon).", "HSE06 single point of a reference in our DFT code, 2 runs (1 to 2 atoms): 11 to 12 s each on 8 vCPUs (AMD EPYC).", "r²SCAN+rVV10 single point, with a search for lower states, in our DFT code, 5 runs (54 atoms): 200 to 988 s each on 8 vCPUs (AMD EPYC, Intel Xeon).", "r²SCAN+rVV10 single point of a reference in our DFT code, 2 runs (1 to 2 atoms): 4 to 5 s each on 8 vCPUs (AMD EPYC, Intel Xeon).", "G₀W₀ of the host in our DFT code (6 atoms): 19 s on 16 vCPUs (AMD EPYC).", "G₀W₀ of a doped supercell in our DFT code (54 atoms): 171 s on 16 vCPUs (Intel Xeon)."]}